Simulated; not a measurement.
{"formula": "BaLa2ZnO5", "space_group": "I4/mcm", "property": "doping limits", "method": {"name": "r²SCAN supercells of the charged native defects, at one k-point, relaxed in VASP, given their energies by single points in our DFT code, corrected for their size, and set against HSE06's band edges", "program": "VASP 6.6.1 for the supercells' structures, with our DFT code for their energies, our DFT code for the band edges and the permittivity, and pydefect 0.10.1 for the correction", "known_error": "Where two crystals' limits differed by 0.75 eV or more, the one with the lower value had reached the higher measured carrier density in 26 of 26 p-type pairs, mostly against three oxides, and 36 of 47 n-type ones, and in wide gaps the limits can be too hopeful by 0.7 eV or more. Those tests had VASP's energies for the supercells, and not our DFT code's. The cells weren't relaxed again in our DFT code, which would usually change the energies only slightly."}, "notes": ["The limits are from vacancies of Ba, La, Zn and O; interstitial Ba, La, Zn and O; the antisites O on Ba, O on La, O on Zn, Ba on O, La on O, La on Ba, La on Zn, Zn on O, Ba on La and Zn on La. Net charges are in brackets, with any spin. With its electrons paired, each is taken at its usual charges, or, if it has none, at growing charges of both signs, up to one that is too great for it, and beyond 4 only as far as its ions' full charges lead. Unpaired electrons are tried where one of those states has a level for them. A listed state needn't be the defect's stable one anywhere in the gap, and at a high charge may include carriers that the host traps beside it. The supercell has 72 atoms, and its images lie 9.8 Å apart. There, at one mean-value k-point, away from Γ, VASP relaxed 120 defect structures with PBEsol, and then, with r²SCAN, each defect's best at each charge that it held. A relaxation stops, often at its first step in the second functional, once it is predicted to gain under 4 meV more in the first or 8 meV in the second, and that gain is counted. One that runs out of steps may have up to 50 meV left. The size correction (after Kumagai and Oba) uses a static permittivity of 25 to 34 by axis.", "A limit is the Fermi level at which the first of these native defects costs nothing, and says nothing of whether a dopant dissolves or is shallow.", "The remaining notes are on the crystal's structure and ground state.", "The gap in r²SCAN is typically 20 to 30% too narrow, by our tests."], "caution": "Some of these results are doubtful; see the notes after them.", "structure": {"cell": {"a": 6.905, "c": 11.588}, "sites": [["Ba", "4a", 0, 0, 0.25], ["La", "8h", 0.1747, 0.6747, 0], ["Zn", "4b", 0, 0.5, 0.25], ["O", "4c", 0, 0, 0], ["O", "16l", 0.1452, 0.6452, 0.3661]], "relaxed_in": "r²SCAN", "starting_structure": "a measured one from the Crystallography Open Database"}, "values": {"host_band_gap_eV": 4.65, "p_type_limit_above_valence_band_eV": 0.86, "n_type_limit_below_conduction_band_eV": 1.35, "growth_for_these_limits": "the best for each doping", "are_only_lower_bounds": true}, "ground_state": {"method": "r²SCAN", "program": "our DFT code", "energy_above_hull_meV_per_atom": 0, "magnetic_order": "none"}, "notes_on_the_results": {"notes": ["Aligned by the mean electrostatic potential, HSE06's valence-band top lies 0.75 eV below r²SCAN's, and its conduction-band bottom 0.29 eV above r²SCAN's, whose gap is 3.61 eV with the supercell's settings. The chemical potentials are bounded by the crystal's competing phases, calculated in our DFT code with r²SCAN at 0 K, and by O₂ at 1000 K and 1 bar, with free energies from CODATA and the NIST-JANAF tables. Any lower form of its own formula is ignored.", "The formation energies and limits are from single points in our DFT code with r²SCAN, at the same k-point, on the structures that VASP relaxed in that functional. The elements' energies are our DFT code's too, as the chemical potentials are. The structures, the spins and the orbitals that decide which states count are VASP's. So are r²SCAN's own gap and band edges above.", "p-type limit: 0.86 eV, counted from the valence-band top into the gap. With the Fermi level there, the O vacancy (2+) costs nothing. This is in the growth that favours p-type doping most, with chemical potentials, counted from the elements at 0 K, of −4.68 eV for Ba, −7.64 eV for La, −2.17 eV for Zn and −1.10 eV for O, in equilibrium with O₂ gas at 1000 K and 1 bar, solid BaZnO₂ from the Materials Project and solid ZnO from the Materials Project.", "In that growth, with the Fermi level at the valence-band top, the formation energies, in the order in which the donors would pin it, are −1.72 eV for the O vacancy (2+), −0.57 eV for La on Ba (+), −1.35 eV for Zn on O (4+), 0.63 eV for Ba on O (4+), 1.04 eV for La on O (5+), 1.65 eV for Zn on O (3+, spin 1/2), 3.41 eV for La on O (4+, spin 1/2), 3.87 eV for Ba on O (3+, spin 1/2), 2.65 eV for Zn on O (2+), 1.37 eV for the O vacancy (+, spin 1/2), 1.88 eV for La on Zn (+), 6.91 eV for La on O (3+, spin 1), 6.25 eV for interstitial La (2+, spin 1/2), 3.78 eV for interstitial Zn (+, spin 1/2), 7.59 eV for Ba on O (2+), 4.33 eV for O on Zn (+, spin 1/2), 9.49 eV for La on O (2+, spin 1/2), 5.82 eV for Zn on O (+, spin 1/2), 11.85 eV for Ba on O (+, spin 1/2) and 13.59 eV for La on O (+). The energy of interstitial Ba (2+) isn't given, since its structure may not be the lowest. The energy of interstitial La (3+) isn't given, since its structure may not be the lowest. The energy of interstitial Zn (2+) isn't given, since its structure may not be the lowest. Around the O vacancy (2+), its 4 nearest La (at first 2.55 Å away) move about 0.15 Å outwards, its 2 nearest Ba (at first 2.90 Å away) move about 0.1 Å outwards, and its 8 nearest O (at first 3.07 Å away) move about 0.2 Å inwards.", "n-type limit: 1.35 eV, counted from the conduction-band bottom into the gap. With the Fermi level there, Ba on La (−) costs nothing. This is in the growth that favours n-type doping most, with chemical potentials, counted from the elements at 0 K, of −2.69 eV for Ba, −4.34 eV for La, −0.03 eV for Zn and −3.25 eV for O, in equilibrium with solid La₂O₃ from the Materials Project, solid ZnO from the Materials Project and solid BaZn₁₃ from the Materials Project.", "In that growth, with the Fermi level at the conduction-band bottom, the formation energies, in the order in which the acceptors would pin it, are −1.35 eV for Ba on La (−), −3.72 eV for the La vacancy (3−), −2.12 eV for the Ba vacancy (2−), −1.97 eV for the Zn vacancy (2−), −1.51 eV for Zn on La (2−, spin 1/2), −0.61 eV for Zn on La (−), −2.40 eV for O on Ba (4−), −0.18 eV for O on Ba (3−, spin 1/2), −0.08 eV for the La vacancy (2−, spin 1/2), 0.14 eV for O on La (3−), 1.68 eV for O on Ba (2−), 1.82 eV for O on Zn (2−), 3.65 eV for Zn on O (4−), 3.53 eV for Zn on O (3−, spin 1/2), 1.64 eV for interstitial O (−, spin 1/2), 3.52 eV for O on La (2−, spin 1/2), 3.83 eV for Zn on O (2−, spin 1), an uncertain amount for Ba on O (4−, spin 1), 2.57 eV for the Zn vacancy (−, spin 1/2), 11.42 eV for La on O (3−), 4.36 eV for Zn on O (−, spin 1/2), 5.30 eV for O on Zn (−, spin 1/2), 5.31 eV for O on Ba (−, spin 1/2), 11.45 eV for La on O (2−, spin 1/2), 11.89 eV for Ba on O (2−, spin 1), 7.02 eV for O on La (−), 11.69 eV for Ba on O (−, spin 1/2) and 11.76 eV for La on O (−). The energy of interstitial O (2−) isn't given, since its structure may not be the lowest. Where an amount is called uncertain, the potentials at the distant atoms, on which its correction for the supercell's size is aligned, disagree among themselves. Where a defect costs more at a greater charge, by these energies it never takes that charge with the Fermi level in the gap. For O on Zn (4−) there is only a rough estimate from PBEsol, by which it would pin the Fermi level later. Ba on La (−) has 8 O at 2.52 to 2.81 Å, where La had 8 O at 2.35 to 2.71 Å.", "HSE06 often falls short in a gap this wide. DD-RSH-CAM, a hybrid whose exact exchange follows the crystal's screening in r²SCAN, puts the band edges 5.8 eV apart, by our DFT code and without spin–orbit coupling. In oxides that is often 0.5 eV or more too wide. With its edges in place of HSE06's, the same defects would give a p-type limit of 1.62 eV and an n-type limit of 1.73 eV. In our tests on four oxides and nitrides, published n-type limits lay within about 0.2 eV of DD-RSH-CAM's, and three p-type ones between the two hybrids'.", "O on Ba (2+), O on Ba (+), O on La (+), O on Zn (2+) and Ba on O (5+) are left out, since each doesn't hold that charge here, and takes electrons from the valence band or from distant atoms. O on La (5−) is left out, since it gave no energy, so a limit may in truth lie deeper in the gap. Whether a defect holds a charge was tested only in PBEsol or r²SCAN, so a state that is left out might be held with the Fermi level between r²SCAN's band edge and HSE06's. One of the runs for each of O on Ba (4−) and Ba on O (4−, spin 1) gave no usable energy, so a cheaper form may have been missed. A hole or an electron in a wide orbital that is made of a band's own states is taken to move with that band's edge from r²SCAN to HSE06. The formation energies above include that change, which is 0.75 eV for O on Zn (+, spin 1/2), 0.75 eV for the Zn vacancy (−, spin 1/2), 0.29 eV for Ba on O (2−, spin 1) and 0.29 eV for Ba on O (4−, spin 1)."]}, "run_times": {"this_property": ["Our DFT code, r²SCAN single point, 54 runs: from 10 s (18 atoms, 32 k-points) to 2.2 min (72 atoms, 1 k-point, spin-polarised, charged cell) on 4 vCPUs, summing to 47 min.", "Our DFT code, HSE06 single point with band energies (18 atoms, 16 k-points, bands at 1 k-point): 37 s on 16 vCPUs (AMD EPYC).", "Our DFT code, r²SCAN single point with band energies (18 atoms, 75 k-points, bands at 4 k-points): 11 s on 4 vCPUs (AMD EPYC).", "Our DFT code, r²SCAN DFPT Γ-point phonons, permittivity and Born charges with their ground state (18 atoms, 32 k-points, further k-points of its own for the field's response): 23 s on 16 vCPUs (AMD EPYC).", "pydefect, finite-size charge corrections, 174 runs: 2 to 4 s each on 4 vCPUs, summing to 7.4 min.", "Our DFT code, r²SCAN DFPT permittivity and Born charges with their ground state (18 atoms, 32 k-points, further k-points of its own for the field's response): 14 s on 16 vCPUs (AMD EPYC).", "Our DFT code, RPA@r²SCAN dielectric matrix at one q-point with its ground state (18 atoms, 4 k-points, 1,152 empty bands, 150 eV screening cutoff): 39 s on 16 vCPUs (AMD EPYC).", "Our DFT code, DD-RSH-CAM single point (18 atoms, 16 k-points): 34 s on 16 vCPUs (AMD EPYC).", "Our DFT code, DD-RSH-CAM's screened stand-in single point with band energies (18 atoms, 16 k-points, bands at 1 k-point): 50 s on 16 vCPUs (AMD EPYC).", "Its runs, timed or not, include those on the perfect crystal, and any on an element, but not those behind its hull of competing phases."]}}